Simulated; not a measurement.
{"what": "The least recoil energy that knocks GeF off a surface, as in sputtering and in the ion step of plasma atomic layer etching", "surface": "bare Ge(100), with buckled dimers (p(2×2)), then modified (added F: 6 in the cell, or 4.7 per nm²)", "kick": "It's given to the group GeF, led by its Ge, along the outward normal. All its atoms get the same velocity, whereas a real collision usually hits one. Of a recoil of the Ge alone, only 79% would be the motion of the group as a whole, so its threshold could be quite different.", "series": "Other records change the material, its ending, the modifier, its coverage, the kicked atoms or the angle.", "method": "Born–Oppenheimer molecular dynamics in plane-wave PAW DFT, with r²SCAN in VASP, a cutoff of 400 eV and no dipole correction. It has a shifted 2×2 mesh, Gaussian smearing of 0.08 eV, whose free energy it follows, and the PAW files F, Ge and H.", "search": "The kicked atoms are given one common velocity, and the rest start still, at 0 K. Velocity Verlet moves them on VASP's forces, with no thermostat and a time step that keeps each move under about 0.1 Å. As bonds stretch, the electrons are solved again from spin-polarised starts, and a lower state is taken. A trial near the threshold then goes back to about where that state became the lower. The energy that it still gains is added to the outward motion of the kicked atoms and their ligands. A trial ends once the leading atom has turned back, or has come clear, with whatever it carries, by 2.5 Å more than the covalent radii's sum and at least 4 Å, or by 0.8 Å less once it's over the whole slab and pulled by under 0.2 eV/Å. One that does neither in 1.6 ps or 700 steps, or that nears the slab's next image, counts as not leaving. One that is clear counts as leaving if it has energy to spare. That is its kinetic energy along the normal, less the binding that remains and the numerical drift of the total energy, of which a hot molecule, or one with atoms that weren't kicked, is charged only its rise's share. The binding comes from the slab and the fragment calculated apart, each neutral and as it stands. Kicks are tried until one that takes it off and one that doesn't lie within 6%. That assumes that a stronger kick never does less, which can fail where the atom runs into others or can take them with it. Where that seemed likely, a weaker kick was tried too.", "limits": "This is one site and one direction, and counts only the first flight. What leaves is taken to be neutral, and the electrons stay in their lowest state that was found. Their total spin is free to change, which a real flight may be too quick for, and would then cost more. There are no vibrations, which would spread the threshold, and no spin–orbit coupling, which would lower it for a heavy open-shell atom. It isn't the ion energy at which sputtering begins, since an ion passes on only part of its energy, and that has to be turned outwards.", "check_against_measurements": "Three thresholds in r²SCAN were checked against electron-beam damage. A threshold's largest part is the energy to free an atom, which was checked by 24 elements' cohesive energies, without zero-point or spin–orbit terms. In r²SCAN those are a mean of 0.36 eV (6%) off, and the differences between elements 0.51 eV (25%), of which 94% have the right sign. The three thresholds meet the marks that were set beforehand, but those differences miss theirs, of 20%, so a comparison between elemental solids is rough. Ge's own cohesive energy is 3.89 eV, 0.8% over its sublimation enthalpy at 298 K (CODATA, 1989). Its bonds to other elements weren't checked.", "slab": "F₆Ge₅₆H₁₆, over 128 Å². The slab was cut from the bulk crystal, with 7 atomic layers and an H-capped back. The lowest 2 layers and their H are held. Of the surface before its modification: The p(2×2) buckling stands in for the real face's closely related c(4×2). The modified layer is the lowest, in r²SCAN+rVV10 in our DFT code, of those that learned potentials proposed after 5,543 trial structures. A plasma leaves a layer that is less ordered, and often thicker. Its lattice is r²SCAN+rVV10's, from our DFT code. Its free atoms were relaxed in r²SCAN in VASP, to a largest force of 0.04 eV/Å.", "threshold_in_r²SCAN": {"eV": 5.89, "between_eV": [5.731, 6.046], "found": "as the middle of those two kicks, to within 2.7%", "the_Ge_leaves_just_above_it_as": "GeF", "ratio_to_the_frozen_removal_energy": 1.24, "note": "After a kick of 5.731 eV, GeF turns back, with any bonds to the slab stretched far or broken. It then still has 0.6 eV of sideways motion, and wasn't followed further, so it might bounce off, and a kick under this threshold remove it in the end."}, "the_kicked_atoms": {"about": "In r²SCAN, before the kick. Bonds are judged by distance, up to 1.25 times the covalent radii's sum, but none is counted between a compound's cations, and only one for an H on a non-metal. Bader's charges scatter by about 0.1 e between like atoms, and divide a bond between the host's own atoms unreliably.", "kicked_mass_Da": 91.6, "depth_of_the_Ge_under_the_highest_atom_Å": 1.64, "bonds_to_the_rest_Å": {"Ge–Ge": [2.45, 2.45, 2.53]}, "bonds_within_the_group_Å": {"Ge–F": [1.76]}, "Bader_charges_e": {"the_kicked_Ge": 0.65, "the_whole_group": -0.01, "mean_of_the_atoms_that_hold_it": {"Ge": 0.2}}, "the_slab's_gap_on_these_k_points_eV": 0.87}, "frozen_removal_energy": {"about": "The energy to take the kicked atoms far away with every atom frozen, theirs and the slab's, as single points on the r²SCAN structure. The slab and the free atoms are each neutral, and each the lowest that a few starting spins led to. The other methods start from r²SCAN's electronic states, and only rVV10 has long-range dispersion. Nothing relaxes, so it's more than a desorption energy.", "eV": {"r²SCAN": 4.74, "r²SCAN+rVV10": 4.92, "PBEsol": 4.64, "RPBE": 3.75, "HSE06": 4.82}, "the_methods": "agree that it costs energy", "spread_eV": 1.17, "spread_%_of_r²SCAN's": 24.7, "moments_in_r²SCAN_μB": {"free GeF": 1, "the slab that is left": 1.0}}, "trials_in_r²SCAN": [{"kick_eV": 5.731, "outcome": "the Ge turned back, while still moving fast sideways", "after_fs": 448, "steps_calculated": 140, "highest_rise_of_the_group's_centre_Å": 4.49, "gained_by_changes_of_spin_state_eV": 0.03, "drift_of_the_total_energy_%_of_the_kick": 1.2}, {"kick_eV": 6.046, "outcome": "GeF leaves", "after_fs": 225, "steps_calculated": 72, "highest_rise_of_the_group's_centre_Å": 4.19, "kinetic_energy_along_the_normal_eV": 0.53, "binding_that_remains_eV": 0.38, "spare_eV": 0.06, "gained_by_changes_of_spin_state_eV": 0.04, "drift_of_the_total_energy_%_of_the_kick": 1.5}, {"kick_eV": 6.379, "outcome": "GeF leaves", "after_fs": 194, "steps_calculated": 63, "highest_rise_of_the_group's_centre_Å": 4.11, "kinetic_energy_along_the_normal_eV": 0.84, "binding_that_remains_eV": 0.37, "spare_eV": 0.44, "gained_by_changes_of_spin_state_eV": 0.02, "drift_of_the_total_energy_%_of_the_kick": 0.6}, {"kick_eV": 6.942, "outcome": "GeF leaves", "after_fs": 171, "steps_calculated": 57, "highest_rise_of_the_group's_centre_Å": 4.17, "kinetic_energy_along_the_normal_eV": 1.42, "binding_that_remains_eV": 0.36, "spare_eV": 0.96, "gained_by_changes_of_spin_state_eV": 0.03, "drift_of_the_total_energy_%_of_the_kick": 1.4}], "the_slowest_flight_that_left": {"about": "In r²SCAN, after the kick of 6.046 eV. The rise, the kinetic energy and the pull are along the normal, for the centre of mass of the kicked atoms with any ligands that hung on them, less any that have broken away. Their moment is that within the PAW spheres, which hold only part of it.", "columns": ["fs", "rise_Å", "kinetic_energy_eV", "the_cell's_potential_energy_eV", "pull_back_eV_per_Å", "moment_μB"], "rows": [[15.45, 0.54, 5.25, 0.79, 2.71, 0.0], [32.18, 1.05, 3.64, 2.25, 3.28, 0.0], [51.3, 1.53, 2.54, 3.11, 1.65, 0.0], [74.18, 2.03, 2.01, 3.28, 0.9, 0.0], [100.33, 2.53, 1.54, 3.41, 0.92, 0.0], [129.75, 3.02, 1.09, 3.9, 0.82, 0.0], [165.71, 3.51, 0.77, 4.53, 0.5, 0.18], [208.21, 4.01, 0.58, 4.71, 0.25, 0.26]], "hardest_pull_eV_per_Å": 3.34, "at_a_rise_of_Å": 0.97, "as_GeF_comes_clear": {"angle_from_the_normal_deg": 32, "kinetic_energy_of_its_sideways_motion_eV": 0.21, "kinetic_energy_of_its_rotation_and_vibration_eV": 0.05, "kinetic_energy_of_the_slab_eV": 0.63, "largest_move_of_an_atom_of_the_slab_Å": 1.34}}, "tests_of_the_method": {"The frozen removal energy in r²SCAN on a Γ-centred 3×3 mesh": {"eV": 4.75, "difference_eV": 0.01, "difference_%": 0.2}}, "structure": {"about": "In Å, with atoms counted from 0.", "cell": [[11.313, 0.0, 0.0], [0.0, 11.313, 0.0], [0.0, 0.0, 24.9]], "symbols": ["Ge", "Ge", "Ge", "Ge", "Ge", "Ge", "Ge", "Ge", "Ge", "Ge", "Ge", "Ge", "Ge", "Ge", "Ge", "Ge", "H", "H", "H", "H", "H", "H", "H", "H", "H", "H", "H", "H", "H", "H", "H", "H", "Ge", "Ge", "Ge", "Ge", "Ge", "Ge", "Ge", "Ge", "Ge", "Ge", "Ge", "Ge", "Ge", "Ge", "Ge", "Ge", "Ge", "Ge", "Ge", "Ge", "Ge", "Ge", "Ge", "Ge", "Ge", "Ge", "Ge", "Ge", "Ge", "Ge", "Ge", "Ge", "Ge", "Ge", "Ge", "Ge", "Ge", "Ge", "Ge", "Ge", "F", "F", "F", "F", "F", "F"], "positions": [[8.485, 5.657, 2.938], [0.0, 8.485, 2.938], [8.485, 0.0, 2.938], [0.0, 2.828, 2.938], [2.828, 5.657, 2.938], [5.657, 8.485, 2.938], [2.828, 0.0, 2.938], [5.657, 2.828, 2.938], [9.899, 4.243, 4.352], [1.414, 7.071, 4.352], [9.899, 9.899, 4.352], [1.414, 1.414, 4.352], [4.243, 4.243, 4.352], [7.071, 7.071, 4.352], [4.243, 9.899, 4.352], [7.071, 1.414, 4.352], [7.63, 4.815, 2.007], [9.34, 6.498, 2.007], [0.842, 9.34, 2.007], [10.472, 7.63, 2.007], [7.648, 10.459, 2.0], [9.322, 0.855, 2.0], [10.459, 1.992, 2.0], [0.855, 3.665, 2.0], [1.992, 4.802, 2.0], [3.665, 6.511, 2.0], [4.802, 7.648, 2.0], [6.511, 9.322, 2.0], [1.974, 10.472, 2.007], [3.683, 0.842, 2.007], [4.815, 1.974, 2.007], [6.498, 3.683, 2.007], [0.013, 5.643, 5.763], [2.844, 8.469, 5.769], [11.29, 0.019, 5.767], [2.812, 2.845, 5.755], [5.637, 5.68, 5.767], [8.467, 8.503, 5.763], [5.678, 11.293, 5.762], [8.501, 2.812, 5.768], [1.416, 4.241, 7.233], [4.249, 7.082, 7.261], [1.407, 9.902, 7.117], [4.243, 1.415, 7.101], [7.069, 4.25, 7.117], [9.898, 7.072, 7.117], [7.076, 9.894, 7.251], [9.888, 1.408, 7.261], [2.821, 5.649, 8.692], [5.645, 8.516, 8.727], [2.861, -0.017, 8.493], [5.674, 2.796, 8.494], [8.487, 5.656, 8.505], [11.314, 8.483, 8.505], [8.454, 0.012, 8.727], [0.007, 2.836, 8.692], [4.293, 4.19, 10.04], [7.115, 7.019, 10.042], [4.283, 10.077, 10.09], [6.893, 1.375, 10.09], [9.847, 4.281, 10.041], [1.375, 7.123, 10.04], [9.95, 9.855, 10.041], [1.467, 1.364, 10.038], [6.221, 5.086, 11.257], [9.013, 7.957, 11.274], [5.308, 0.348, 11.787], [7.962, 3.261, 11.225], [10.805, 6.165, 11.276], [2.395, 9.008, 11.223], [0.571, 10.749, 11.252], [3.609, 2.048, 10.967], [8.376, 2.838, 12.886], [2.814, 8.596, 12.885], [8.556, 8.412, 12.913], [11.288, 5.683, 12.9], [5.724, 5.458, 12.908], [0.198, 11.248, 12.902]], "held_atoms": [0, 1, 2, 3, 4, 5, 6, 7, 8, 9, 10, 11, 12, 13, 14, 15, 16, 17, 18, 19, 20, 21, 22, 23, 24, 25, 26, 27, 28, 29, 30, 31], "kicked_atoms": [65, 74], "direction_of_the_kick": [0, 0, 1], "moves_of_over_0.2_Å_by_the_end_of_the_trial_at_6.046_eV": {"Ge 48": [-0.14, 0.08, 0.2], "Ge 52": [0.05, 0.19, 0.22], "Ge 53": [-0.19, -0.05, 0.22], "Ge 55": [-0.08, 0.13, 0.2], "Ge 57": [0.36, 0.43, 0.29], "Ge 60": [0.15, 0.3, 0.28], "Ge 61": [-0.3, -0.15, 0.28], "Ge 62": [-0.43, -0.36, 0.29], "Ge 64": [0.22, 0.24, 0.06], "Ge 65": [0.11, -0.11, 4.35], "Ge 68": [0.23, -0.24, 0.99], "Ge 70": [-0.25, -0.21, 0.07], "F 74": [1.65, -1.64, 3.56], "F 75": [0.95, -0.94, -0.03], "F 76": [0.26, 0.13, 0.11], "F 77": [-0.14, -0.26, 0.12]}}, "run_times": ["r²SCAN relaxation in VASP (78 atoms): 770 s on 32 vCPUs (Intel Xeon).", "single point in VASP (r²SCAN), 7 runs (76 to 78 atoms): 97 to 649 s each on 32 vCPUs (AMD EPYC, Intel Xeon).", "single points of a free atom or molecule in VASP, in several spin states (r²SCAN), 4 runs (2 atoms): 58 to 82 s each on 16 vCPUs (AMD EPYC).", "a leg of a r²SCAN trajectory in VASP, 10 runs (78 atoms): 2,608 to 5,665 s each on 32 vCPUs (AMD EPYC).", "single points in VASP (r²SCAN, r²SCAN+rVV10, PBEsol, RPBE), 2 runs (76 to 78 atoms): 151 to 811 s each on 32 vCPUs (AMD EPYC, Intel Xeon).", "single points of a free atom or molecule in VASP, in several spin states (r²SCAN, r²SCAN+rVV10, PBEsol, RPBE) (2 atoms): 93 s on 16 vCPUs (Intel Xeon).", "r²SCAN single point in VASP, with Bader's charges by critic2 (78 atoms): 117 s on 32 vCPUs (AMD EPYC).", "single points in VASP (r²SCAN, HSE06), 2 runs (76 to 78 atoms): 1,788 to 2,202 s each on 32 vCPUs (AMD EPYC, Intel Xeon).", "single points of a free atom or molecule in VASP, in several spin states (r²SCAN, HSE06) (2 atoms): 72 s on 16 vCPUs (AMD EPYC)."]}